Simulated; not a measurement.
{"formula": "BaNiAgP", "space_group": "P4/nmm", "property": "plasma frequency and Fermi velocity", "method": {"name": "r²SCAN", "program": "The DFT code and BoltzTraP2 26.3.1", "known_error": "In our tests on 28 metals, its plasma frequencies missed the measured ones by 13% in the median and were mostly too high, most of all in the magnets Fe and FeSn, at 1.7 and 2.6 times the measured."}, "notes": ["BoltzTraP2 interpolated the bands from 760 irreducible k-points. The sums over the Fermi surface are at 300 K, without spin–orbit coupling. The plasma frequency is Drude's, unscreened. All electrons are taken to have one mean free path λ, which isn't calculated. Correlations that make electrons heavier are left out."], "values": {"plasma_frequency_eV": 4.19, "rms_fermi_velocity_1e5_m_per_s": 5.3, "resistivity_times_mean_free_path_1e-16_ohm_m2": 16.4, "lowest_plasma_frequency_eV": 1.67, "highest_plasma_frequency_eV": 4.99, "resistivity_times_mean_free_path_along_best_axis_1e-16_ohm_m2": 11.9, "resistivity_times_mean_free_path_along_worst_axis_1e-16_ohm_m2": 67.0}, "structure": {"origin_choice": 2, "cell": {"a": 3.912, "c": 11.598}, "sites": [["Ba", "2c", 0.25, 0.25, 0.2428], ["Ni", "2a", 0.75, 0.25, 0], ["Ag", "2b", 0.75, 0.25, 0.5], ["P", "2c", 0.25, 0.25, 0.9034]], "relaxed_in": "r²SCAN", "starting_structure": "a calculated one from the Alexandria database"}, "ground_state": {"method": "r²SCAN", "program": "dft", "energy_above_hull_meV_per_atom": 126, "magnetic_order": "none"}, "notes_on_the_results": {"notes": ["The plasma frequency is 4.99 eV in the ab plane and 1.67 along c, with a root mean square of 4.19. On their own k-mesh, these sums have 0.53 states per eV and atom at the Fermi level.", "The resistivity times λ is 11.9 × 10⁻¹⁶ Ω m² in the ab plane and 67.0 along c, with a harmonic mean of 16.4."]}, "run_times": {"this_property": ["r²SCAN single point with band energies, 2 runs (8 atoms, 256 k-points): 12 s (bands at 56 k-points) and 12 s (bands at 126 k-points) on 4 vCPUs (AMD EPYC).", "r²SCAN single point with band energies, 5 runs (8 atoms, 256 k-points): from 9 s (bands at 300 k-points) to 22 s (bands at 320 k-points) on 16 vCPUs (Intel Xeon), summing to 63 s.", "BoltzTraP2, band interpolation and Boltzmann transport, 4 runs (8 atoms, 5 bands): from 5 s (56 irreducible k-points) to 8 s (760 irreducible k-points) on 4 vCPUs (Intel Xeon), summing to 24 s.", "Together these used 20 vCPU-minutes."]}}